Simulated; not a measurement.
{"formula": "BeF2", "space_group": "P3_121", "property": "lattice thermal conductivity", "of": {"temperature_K": 300}, "method": {"name": "the phonons' Boltzmann equation with three-phonon, four-phonon and isotope scattering, and wave-like tunnelling between branches, on forces from r²SCAN", "program": "The DFT code, and phono3py 4.13, with our own scripts for the force constants, the four-phonon rates and the isotopes' scattering", "known_error": "In our test of r²SCAN near 300 K on 44 crystals that are bonded in three dimensions, it lay typically 13% above single crystals' measured values and 50% above polycrystals', and one in ten was off by a factor of 2. Our first tests had four-phonon rates from the quartic constants alone. With this record's method, on r²SCAN's or r²SCAN+rVV10's forces from the DFT code, 68 crystals' conductivities near 300 K lay a median of 12% above their measured values, and missed them by a factor of 1.3 on average. Most of those have no molecular ion."}, "notes": ["The conductivity is a mean over directions, for the perfect lattice as it is at 0 K, whether or not that survives to this temperature.", "The force constants were fitted to the forces in 158 randomly displaced supercells, with Born charges found by perturbation theory with r²SCAN.", "The strongest bonds set the cubic forces' share, which says little of a loosely held atom.", "The carriers' medians are weighted by the heat that each mode carries, and that of the free path needn't be the product of the other two. These medians follow whichever modes still carry the heat, so more scattering can raise them.", "Branches are counted from the lowest at each wavevector.", "The phonons' mesh has 1,089 wavevectors, and a listed mode's share of the heat is that of all its equivalent wavevectors together. The modes nearest Γ also stand for the longer waves that the mesh misses, so their shares, and those of the lowest frequencies, depend on the mesh.", "Tunnelling between branches is in the conductivity, and is left out of the shares of the heat and of the medians.", "The grains' walls are taken to scatter every phonon. The values by axis within one grain have the bulk crystal's tunnelling.", "Wavevectors q are in the reciprocal axes of the conventional cell.", "The remaining notes are on the crystal's structure and ground state.", "The gap of a halide in r²SCAN is typically 25 to 35% too narrow, by our tests."], "structure": {"cell": {"a": 4.68, "c": 5.139}, "sites": [["Be", "3a", 0.4631, 0, "1/3"], ["F", "6c", 0.1339, 0.7213, 0.4441]], "relaxed_in": "r²SCAN", "starting_structure": "a measured one from the Crystallography Open Database"}, "values": {"conductivity_W_per_m_K": 3.8, "conductivity_by_axis_W_per_m_K": {"a": 3.0, "b": 3.0, "c": 5.5}, "isotopically_pure_conductivity_W_per_m_K": 3.8, "conductivity_in_100_nm_grains_W_per_m_K": 3.3, "conductivity_by_axis_within_one_100_nm_grain_W_per_m_K": {"a": 2.6, "b": 2.6, "c": 4.6}, "frequency_below_which_heat_is_carried_in_100_nm_grains_cm-1": {"50%": 98, "90%": 466}, "percent_of_heat_by_the_lowest_three_branches_in_100_nm_grains": 53, "lattice_thermal_diffusivity_mm2_per_s": 1.5, "isochoric_heat_capacity_MJ_per_m3_K": 2.54, "heat_carriers": {"median_free_path_nm": null, "median_speed_km_per_s": 2.6, "median_lifetime_ps": null, "percent_of_heat_capacity_that_carries_half_the_heat": null}, "frequency_below_which_heat_is_carried_cm-1": {"50%": 83, "90%": 440}, "percent_of_heat_by_frequency_cm-1": {"0 to 100": 57, "100 to 200": 16, "200 to 300": 10, "300 to 400": 6, "400 to 500": 3, "500 to 600": 3, "over 600": 5}, "percent_of_heat_by_branch": {"1": 11, "2": 28, "3": 20, "4": 5, "5": 5, "6": 2, "7 to 27": 28}, "modes_that_carry_the_most_heat": [{"branch": 3, "at": "q = (1/11, 0, 0)", "equivalent_wavevectors": 6, "frequency_cm-1": 34, "speed_km_per_s": 4.8, "lifetime_ps": null, "percent_of_heat": null}, {"branch": 2, "at": "q = (1/11, 0, 0)", "equivalent_wavevectors": 6, "frequency_cm-1": 26, "speed_km_per_s": 4.0, "lifetime_ps": null, "percent_of_heat": null}, {"branch": 2, "at": "q = (0, 0, 1/9)", "equivalent_wavevectors": 2, "frequency_cm-1": 30, "speed_km_per_s": 4.4, "lifetime_ps": null, "percent_of_heat": null}, {"branch": 2, "at": "q = (1/11, 0, 1/9)", "equivalent_wavevectors": 6, "frequency_cm-1": 39, "speed_km_per_s": 3.6, "lifetime_ps": null, "percent_of_heat": null}, {"branch": 2, "at": "q = (0, 1/11, 1/9)", "equivalent_wavevectors": 6, "frequency_cm-1": 35, "speed_km_per_s": 3.6, "lifetime_ps": null, "percent_of_heat": null}, {"branch": 3, "at": "q = (0, 1/11, 1/9)", "equivalent_wavevectors": 6, "frequency_cm-1": 56, "speed_km_per_s": 5.0, "lifetime_ps": null, "percent_of_heat": null}, {"branch": 1, "at": "q = (1/11, 0, 0)", "equivalent_wavevectors": 6, "frequency_cm-1": 21, "speed_km_per_s": 2.8, "lifetime_ps": null, "percent_of_heat": null}, {"branch": 3, "at": "q = (1/11, 1/11, 0)", "equivalent_wavevectors": 6, "frequency_cm-1": 51, "speed_km_per_s": 3.9, "lifetime_ps": null, "percent_of_heat": null}], "heat_capacity_weighted_anharmonic_linewidth_percent_of_frequency": 2.6, "cubic_forces_at_classical_thermal_displacements_percent_of_harmonic": 17, "four_phonon_percent_of_heat_carrying_phonons_scattering": 8, "tunnelling_percent_of_conductivity": 10}, "ground_state": {"method": "r²SCAN", "program": "dft", "energy_above_hull_meV_per_atom": 0, "magnetic_order": "none"}, "notes_on_the_results": {"notes": ["The isotopes' scattering is by Tamura's formula, with each atom's density of modes from our own sum over 37,037 wavevectors, in place of phono3py's widths.", "The four-phonon rates are our own sum of the golden rule. Beside the quartic constants, their amplitude has the cubic ones in second order, which cancel much of the quartic term where stiff bonds swing.", "Resonances, which the three-phonon rates already count, are subtracted from the four-phonon ones, and a rate that then falls below zero is set to zero.", "In a piezoelectric crystal single modes' lifetimes are sensitive to the dynamical quadrupoles, which are left out. So the listed modes have no lifetimes or shares of the heat, and only the speed is given for the carriers.", "The conductivity would be 8% higher without four-phonon scattering, and 1% lower in the relaxation-time approximation.", "Our own correction for the longest sound waves, which phono3py's mesh samples poorly, gives 8% of the conductivity.", "Tunnelling isn't calculated again for the mean values without four-phonon scattering, with one isotope of each element and in grains, but is held at 0.38 W/(m K).", "By the fitted force constants, the lowest optical mode at Γ is 97 cm⁻¹, with 98% of its kinetic energy on F; and the lowest mode of the waves that double the cell, at A, is 46 cm⁻¹, moving the atoms mostly perpendicular to c, with 89% of its kinetic energy on F and 11% on Be.", "A separate calculation of its harmonic spectrum, by frozen waves, found no imaginary mode at its own wavevectors."]}, "run_times": {"this_property": ["Drawing of randomly displaced supercells: 2 s on 4 vCPUs (AMD EPYC).", "r²SCAN single point, 158 runs: from 3 s (27 atoms, 2×2×2 k-mesh) to 30 s (45 atoms, 16 k-points) on 4 vCPUs, summing to 27 min.", "r²SCAN single point, 3 runs (45 atoms): from 4 s (12 k-points) to 8 s (16 k-points) on 16 vCPUs, summing to 19 s.", "r²SCAN single point (36 atoms, 2×2×2 k-mesh): 2 s on one H100 GPU.", "r²SCAN DFPT permittivity and Born charges with their ground state (9 atoms, 5×5×5 k-mesh, further k-points of its own for the field's response): 6 s on 4 vCPUs (Intel Xeon 6975P-C).", "phono3py and our own script, phonon Boltzmann transport with three-phonon scattering and randomly sampled four-phonon processes, after a fit of force constants to given forces (9 atoms, 1,089 three-phonon q-points): 14 min on 16 vCPUs (AMD EPYC).", "Together these used 5.7 vCPU-hours and 2 s of an H100."]}}